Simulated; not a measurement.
{"title": "Electromigration barriers: the Cu vacancy on Cu2Al3(0001)", "crystal": {"formula": "Cu2Al3", "structure": "D513", "space group": "P-3m1 (164)", "r²SCAN conventional cell's edges in Å, and its angles": [4.102, 4.102, 4.992, 90.0, 90.0, 120.0]}, "face": "An ideal cut, bare and relaxed, with no search for a reconstruction or segregation. It has Al outermost. Of this plane's 5 ideal cuts it's the lowest in r²SCAN, at the exact composition. Those cuts are all between whole layers. A face with only part of its top layer wasn't among them, and can be lower.", "method": "Plane-wave PAW DFT, in a periodic slab of 90 atoms, 9.0 Å thick, with its lowest layers held, about 15 Å of vacuum and a dipole correction, at the perfect crystal's lattice at 0 K, with no spin–orbit coupling or zero-point energy. The learned potential PET-MAD proposed the starting structures, and gives none of the values. Structures and vibrations are r²SCAN's, without spin, with 0.25 eV of Gaussian smearing and k-points about 0.26 Å⁻¹ apart. Energies are single points on an interpolated mesh that is twice as fine, extrapolated from 0.15 eV of smearing to none, each with a search for lower electronic and magnetic states at 0.29 Å⁻¹. PBEsol and RPBE take those structures, scaled to their own volumes of the crystal. The smooth cutoff's middle is 450 eV in r²SCAN and 360 eV in the others. The vibrations of form 2, the saddle of hop 3 and the saddle of hop 4 were run separately, in 14 minutes on an H100, and aren't among its listed runs.", "lab_check": "This method missed its lab check. The main method differed from 11 measured barriers of a metal's own adatom, on faces of Al, Cu, Ir, Rh and W, by 22% on average (9 too high), and gave no value for 1 more. Our limit for passing is 20%. Vacancies, formation energies and compounds' faces are unchecked.", "our_tests": "In r²SCAN, on pure metals, larger slabs moved 47 defects' easiest barriers on average by 5% of their mean size (0.29 eV at most, and 8 by over 10%), their formation energies by 10% (0.22 eV, and 22), and 39 activation energies by 4% (0.28 eV, and 7). Denser k-points moved barriers and activation energies by under 1% on average, and δD's prefactor by up to twofold. Compounds' faces weren't tested so. A search can miss a lower form or route. ", "about": "As this defect travels it carries 1 Cu atom the other way. A migration barrier is the highest saddle of the lowest route found on which the defect advances without end, over the lowest form that has the same atoms, which needn't lie on that route. How much it carries depends on its number too, so the activation energy adds its formation energy, with atoms taken from or given to the bulk. That is an effective energy at 300 °C, with the chemical potentials that the bulk's single defects set at the exact composition. δD is its number per area in equilibrium, with its vibrations' entropy, times its diffusion coefficient and an atom's volume, on a terrace with no steps or thermal expansion. Neither δD nor the activation energy is given where it forms for under 0.15 eV in this slab, since a face with so cheap a defect wouldn't stay as it was cut. Rates are from classical harmonic transition-state theory, with the forms in equilibrium with each other, and are poor for barriers under about 0.15 eV. All methods use r²SCAN's vibrations of all the free atoms, in which any mode under 0.8 THz counts as that, but for a saddle's unstable one. Diffusion is that of a walk on the listed hops. A hop with no prefactor of its own takes that of r²SCAN's limiting one, and a form with no vibrations of its own takes the entropy of r²SCAN's lowest. The walk's count of parallel paths can be threefold off. The temperatures stand for a working chip, an accelerated test and the hottest step in making its wiring, at zero pressure. The current's force isn't calculated here. Lengths are in Å, volumes in Å³, charges in e and moments in μB. Directions have three indices. Bader charges are rough, and are left out where the program found their basins unstable. In r²SCAN the Cu vacancy on (0001) rests at 0 K as Al vacancy and Al on Cu's site, which is 0.18 eV lower, and its barrier counts from there.", "search": {"about": "The potential tried hops of near atoms of either element into an empty site, and of two in a chain where one alone fell back. The defect had to stay within about 5 Å across, with at most three further misplaced atoms or empty sites, and no deeper than 1.6 Å. That width left out its displaced neighbours. A second search, from another seed, went on from the first. It sought no saddle over 7 eV. r²SCAN screened the likely hops by single points, and refined the lowest routes by climbing-image elastic bands.", "on the potential": {"forms": 12, "elastic bands": 132}, "in r²SCAN": {"single points": 27, "relaxations": 11, "elastic bands": 12}}, "supercell": [[6.1526, -10.6565, 0.0], [6.1526, 10.6565, 0.0], [0.0, 0.0, 24.0]], "top layers of the clean face, in r²SCAN": {"Al": {"mean Bader charge": 1.38}, "Cu": {"mean Bader charge": -2.88}}, "forms, with energies over each method's lowest": [{"form": 1, "energy, eV": {"r²SCAN": 0.0, "PBEsol": 0.0, "RPBE": 0.0}, "in r²SCAN": {"parts": [{"part": "Al vacancy", "site's depth under the top": 0.0, "neighbours": {"Al": "1 at 2.15, 1 at 2.69, 2 at 2.82", "Cu": "2 at 2.49"}, "neighbours in the perfect cell": {"Cu": "3 at 2.45", "Al": "3 at 2.77"}, "neighbours' mean Bader charges": {"Al": 0.87, "Cu": -2.45}}, {"part": "Al on Cu's site", "site's depth under the top": 0.6, "neighbours": {"Al": "2 at 2.63, 2 at 2.65, 1 at 2.73, 1 at 2.83"}, "Bader charge": -0.48}], "the parts' distances from each other, from an antisite's lattice site": [2.45], "structure": {"elements, in order": "Al18Cu18Al36Cu17", "positions": [[2.0509, 1.1841, 7.4512], [4.1017, 2.3681, 8.9464], [4.1017, 4.7362, 7.4512], [6.1526, 5.9203, 8.9464], [6.1526, 8.2884, 7.4512], [2.0509, -1.1841, 8.9464], [4.1017, -2.3681, 7.4512], [6.1526, -1.1841, 8.9464], [6.1526, 1.1841, 7.4512], [8.2034, 2.3681, 8.9464], [8.2034, 4.7362, 7.4512], [4.1017, -4.7362, 8.9464], [6.1526, -5.9203, 7.4512], [8.2034, -4.7362, 8.9464], [8.2034, -2.3681, 7.4512], [10.2543, -1.1841, 8.9464], [10.2543, 1.1841, 7.4512], [6.1526, -8.2884, 8.9464], [4.1017, 2.3681, 6.5], [2.0509, 1.1841, 9.8976], [6.1526, 5.9203, 6.5], [4.1017, 4.7362, 9.8976], [2.0509, -1.1841, 6.5], [6.1526, 8.2884, 9.8976], [6.1526, -1.1841, 6.5], [4.1017, -2.3681, 9.8976], [8.2034, 2.3681, 6.5], [6.1526, 1.1841, 9.8976], [4.1017, -4.7362, 6.5], [8.2034, 4.7362, 9.8976], [8.2034, -4.7362, 6.5], [6.1526, -5.9203, 9.8976], [10.2543, -1.1841, 6.5], [8.2034, -2.3681, 9.8976], [6.1526, -8.2884, 6.5], [10.2543, 1.1841, 9.8976], [0.0023, 0.0013, 10.7066], [2.041, 1.1784, 12.5391], [4.0775, 2.3542, 14.0868], [1.8502, 1.0682, 15.2642], [2.0498, 3.5571, 10.717], [4.0986, 4.7248, 12.4794], [6.1555, 5.8995, 14.0812], [2.0329, 3.6728, 15.5625], [4.1014, 7.1053, 10.7172], [6.1362, 8.2968, 12.49], [2.0461, -1.2719, 14.0458], [4.1141, 7.098, 15.5248], [2.0522, -3.5514, 10.7224], [4.1202, -2.374, 12.476], [6.1809, -1.1903, 14.0574], [2.0546, -3.5783, 15.5567], [4.1055, -0.0034, 10.717], [6.1412, 1.1872, 12.4794], [8.1867, 2.3813, 14.0812], [4.1969, -0.0756, 15.5626], [6.1506, 3.551, 10.732], [8.2018, 4.7354, 12.4837], [4.0889, -4.7435, 14.0856], [6.1433, 3.547, 15.5133], [4.1031, -7.1035, 10.7224], [6.1567, -5.9012, 12.4761], [8.2121, -4.7084, 14.0574], [4.0808, -7.0878, 15.5566], [6.1525, -3.5522, 10.698], [8.2409, -2.3464, 12.4938], [10.3163, -1.1482, 14.1169], [6.1653, -3.5447, 15.515], [8.204, -0.0007, 10.7171], [10.2533, 1.1658, 12.4899], [6.0741, -8.2485, 14.046], [8.204, 0.0142, 15.5248], [4.0824, 2.357, 11.4954], [6.1503, 5.926, 11.496], [4.0977, 4.7298, 14.8824], [2.0494, -1.1736, 11.4959], [6.1664, 8.2453, 14.8865], [6.1629, -1.1871, 11.4942], [4.119, -2.3925, 14.8849], [8.2072, 2.3634, 11.496], [6.1449, 1.184, 14.8825], [4.1022, -4.736, 11.4937], [8.1956, 4.7319, 14.893], [8.206, -4.7257, 11.4942], [6.1399, -5.8929, 14.8849], [10.2635, -1.1787, 11.4883], [8.2166, -2.3604, 14.9061], [6.1608, -8.2948, 11.496], [10.2238, 1.2178, 14.8865]]}}}, {"form": 2, "energy, eV": {"r²SCAN": 0.18, "PBEsol": 0.06, "RPBE": 0.22}, "in r²SCAN": {"parts": [{"part": "Cu vacancy", "site's depth under the top": 0.6}], "its vibrations' entropy over form 1's, in k": 1.6, "its share of these defects at 300 °C": 0.04}}, {"form": 3, "energy, eV": {"r²SCAN": 0.31, "PBEsol": 0.24, "RPBE": 0.29}, "in r²SCAN": {"parts": [{"part": "Al vacancy", "site's depth under the top": 0.0}, {"part": "Cu vacancy", "site's depth under the top": 0.6}, {"part": "Al on Cu's site", "site's depth under the top": 0.6}, {"part": "Cu adatom", "height over the top": -1.88, "straight beneath": "Al, 2.9 down", "neighbours": {"Al": "2 at 2.49, 1 at 2.50, 1 at 2.61, 2 at 2.63, 1 at 2.70, 1 at 2.91", "Cu": "1 at 2.69"}}], "the parts' distances from each other, from an antisite's lattice site": [2.45, 2.45, 1.88, 4.1, 2.71, 2.62]}}, {"form": 4, "energy, eV": {"r²SCAN": 0.69, "PBEsol": 0.72, "RPBE": 0.7}, "in r²SCAN": {"parts": [{"part": "Al vacancy", "site's depth under the top": 1.4}, {"part": "Al on Cu's site", "site's depth under the top": 0.6}], "the parts' distances from each other, from an antisite's lattice site": [2.5]}}, {"form": 5, "energy, eV": {"r²SCAN": 0.71, "PBEsol": 0.68, "RPBE": 0.62}, "in r²SCAN": {"parts": [{"part": "Al vacancy", "site's depth under the top": 0.0}, {"part": "Cu vacancy", "site's depth under the top": 0.6}, {"part": "Al adatom", "height over the top": 0.89, "straight beneath": "Al, 2.6 down", "neighbours": {"Cu": "1 at 2.58, 1 at 2.94", "Al": "1 at 2.59, 1 at 2.60, 1 at 2.64"}}], "the parts' distances from each other": [2.45, 2.37, 2.8]}}, {"form": 6, "energy, eV": {"r²SCAN": 0.94, "PBEsol": 0.96, "RPBE": 0.74}, "in r²SCAN": {"parts": [{"part": "Al vacancy", "site's depth under the top": 0.0}, {"part": "Al vacancy", "site's depth under the top": 0.0}, {"part": "Al on Cu's site", "site's depth under the top": 0.6}, {"part": "Al adatom", "height over the top": 0.86, "straight beneath": "Al, 2.6 down", "neighbours": {"Al": "1 at 2.53, 2 at 2.58", "Cu": "2 at 2.69"}}], "the parts' distances from each other, from an antisite's lattice site": [4.1, 2.45, 2.57, 2.45, 2.57, 2.88]}}, {"form": 7, "energy, eV": {"r²SCAN": 1.18, "RPBE": 0.96}, "in r²SCAN": {"parts": [{"part": "Al vacancy", "site's depth under the top": 0.0}, {"part": "Cu vacancy", "site's depth under the top": 0.6}, {"part": "Al on Cu's site", "site's depth under the top": 0.6}, {"part": "Cu adatom", "height over the top": 0.67, "straight beneath": "Al, 2.3 down", "neighbours": {"Al": "1 at 2.35, 1 at 2.39, 1 at 2.44, 1 at 2.46", "Cu": "1 at 2.47"}}], "the parts' distances from each other, from an antisite's lattice site": [2.45, 2.45, 2.76, 4.1, 2.93, 2.76]}}, {"form": 8, "energy, eV": {"r²SCAN": 1.45, "PBEsol": 1.23, "RPBE": 1.19}, "in r²SCAN": {"parts": [{"part": "Cu vacancy", "site's depth under the top": 0.6}, {"part": "Cu vacancy", "site's depth under the top": 0.6}, {"part": "Cu adatom", "height over the top": 0.66, "straight beneath": "Al, 2.3 down", "neighbours": {"Al": "1 at 2.35, 3 at 2.42", "Cu": "1 at 2.58"}}], "the parts' distances from each other": [4.1, 2.73, 2.73]}}], "hops, with energies likewise": [{"hop": 1, "from form": 5, "to form": 2, "moves": ["Al goes 2.43 Å, from off the sites to Al's site"], "saddle, eV": {"r²SCAN": 0.82, "PBEsol": 0.7, "RPBE": 0.71}}, {"hop": 2, "from form": 1, "to form": 3, "moves": ["Cu goes 2.75 Å, from Cu's site to off the sites"], "saddle, eV": {"r²SCAN": 1.0, "PBEsol": 0.84, "RPBE": 0.75}}, {"hop": 3, "from form": 4, "to form": 1, "moves": ["Al goes 2.94 Å, from Al's site to Al's site"], "saddle, eV": {"r²SCAN": 1.04, "PBEsol": 0.94}, "r²SCAN Vineyard prefactor from form 1, THz": 55.0}, {"hop": 4, "from form": 1, "to form": 6, "moves": ["Al goes 2.59 Å, from Al's site to off the sites"], "saddle, eV": {"PBEsol": 1.06, "RPBE": 0.88}, "r²SCAN Vineyard prefactor from form 1, THz": 18.0}, {"hop": 5, "from form": 3, "to form": 3, "moves": ["Al goes 3.71 Å, from Cu's site to Cu's site"], "saddle, eV": {"r²SCAN": 1.38, "PBEsol": 1.08, "RPBE": 1.22}, "r²SCAN Vineyard prefactor from form 1, THz": 1400.0}, {"hop": 6, "from form": 7, "to form": 8, "moves": ["Al goes 2.07 Å, from Cu's site to Al's site"], "saddle, eV": {"r²SCAN": 1.52, "PBEsol": 1.3, "RPBE": 1.22}}], "directions": {"in any direction": {"the hops in one period of r²SCAN's route, each in some orientation and sense": [5, 2, 4, 4, 2], "limiting hop": {"r²SCAN": 5, "PBEsol": 5, "RPBE": 5}, "migration barrier, eV": {"r²SCAN": 1.38, "PBEsol": 1.08, "RPBE": 1.22, "spread": "0.30 eV, or 24% of their mean size"}, "each method's limiting saddle over the plain Cu vacancy on (0001), eV": {"r²SCAN": 1.21, "PBEsol": 1.02, "RPBE": 1.0}, "activation energy, with its formation, eV": {"r²SCAN": 2.51, "PBEsol": 2.16, "RPBE": 2.07, "spread": "0.44 eV, or 19% of their mean size"}, "rates": {"r²SCAN unstable mode, i THz": 1.9, "r²SCAN Vineyard prefactor from form 1, in the fixed cell, THz": 1400.0, "log10 of the passages over one such saddle each way, per second, over the number of defects in the lowest form": {"100 °C": {"r²SCAN": -3.6, "PBEsol": 0.5, "RPBE": -1.3, "spread": 4.1}, "300 °C": {"r²SCAN": 3.0, "PBEsol": 5.6, "RPBE": 4.4, "spread": 2.6}, "400 °C": {"r²SCAN": 4.8, "PBEsol": 7.0, "RPBE": 6.0, "spread": 2.2}}}, "log10 of the defect's own diffusion coefficient at 300 °C, in cm²/s": {"r²SCAN": -12.1, "PBEsol": -10.2, "RPBE": -10.7}, "log10 of δD, in cm³/s": {"100 °C": {"r²SCAN": -40.2, "PBEsol": -35.7, "RPBE": -34.3, "spread": 5.9}, "300 °C": {"r²SCAN": -28.4, "PBEsol": -25.9, "RPBE": -24.6, "spread": 3.8}, "400 °C": {"r²SCAN": -25.2, "PBEsol": -23.2, "RPBE": -21.9, "spread": 3.3}}, "limiting saddle, in r²SCAN": {"moving atoms": [{"element": "Al", "off the straight line": 1.16, "neighbours": {"Cu": "1 at 2.49, 1 at 2.56", "Al": "1 at 2.73, 2 at 2.91"}, "Bader charge": 0.51}], "structure": {"elements, in order": "Al18Cu18Al36Cu17", "positions": [[2.0509, 1.1841, 7.4512], [4.1017, 2.3681, 8.9464], [4.1017, 4.7362, 7.4512], [6.1526, 5.9203, 8.9464], [6.1526, 8.2884, 7.4512], [2.0509, -1.1841, 8.9464], [4.1017, -2.3681, 7.4512], [6.1526, -1.1841, 8.9464], [6.1526, 1.1841, 7.4512], [8.2034, 2.3681, 8.9464], [8.2034, 4.7362, 7.4512], [4.1017, -4.7362, 8.9464], [6.1526, -5.9203, 7.4512], [8.2034, -4.7362, 8.9464], [8.2034, -2.3681, 7.4512], [10.2543, -1.1841, 8.9464], [10.2543, 1.1841, 7.4512], [6.1526, -8.2884, 8.9464], [4.1017, 2.3681, 6.5], [2.0509, 1.1841, 9.8976], [6.1526, 5.9203, 6.5], [4.1017, 4.7362, 9.8976], [2.0509, -1.1841, 6.5], [6.1526, 8.2884, 9.8976], [6.1526, -1.1841, 6.5], [4.1017, -2.3681, 9.8976], [8.2034, 2.3681, 6.5], [6.1526, 1.1841, 9.8976], [4.1017, -4.7362, 6.5], [8.2034, 4.7362, 9.8976], [8.2034, -4.7362, 6.5], [6.1526, -5.9203, 9.8976], [10.2543, -1.1841, 6.5], [8.2034, -2.3681, 9.8976], [6.1526, -8.2884, 6.5], [10.2543, 1.1841, 9.8976], [0.0, 0.0022, 10.5862], [2.1473, 1.2409, 12.6613], [4.184, 2.4323, 14.0451], [-0.0003, 0.0398, 15.7379], [2.0269, 3.5365, 10.7396], [4.0998, 4.7703, 12.4703], [6.1526, 5.9357, 14.0743], [2.087, 3.5257, 15.3401], [4.1002, 7.1265, 10.7191], [6.1526, 8.2009, 12.4556], [2.0668, -1.1941, 14.1003], [4.1014, 7.1077, 15.5136], [2.0523, -3.5301, 10.7191], [4.0868, -2.354, 12.4771], [6.1526, -1.1987, 14.0696], [2.0512, -3.5489, 15.5135], [4.0876, 0.0015, 10.7065], [6.1526, 1.1694, 12.4646], [8.1212, 2.4323, 14.0451], [4.0622, 0.0631, 15.349], [6.1526, 3.5469, 10.7201], [8.2054, 4.7702, 12.4703], [4.1127, -4.6986, 14.0609], [6.1526, 3.605, 15.5908], [4.1257, -7.12, 10.7396], [6.1526, -5.9547, 12.4823], [8.1925, -4.6986, 14.0609], [4.0656, -7.1308, 15.3402], [6.1526, -3.5538, 10.6952], [8.2183, -2.354, 12.4771], [10.2383, -1.1942, 14.1002], [6.1526, -3.5506, 15.5668], [8.2175, 0.0015, 10.7065], [10.1578, 1.2409, 12.6612], [6.1525, -8.3543, 14.2146], [8.243, 0.0632, 15.349], [4.099, 2.3772, 11.4888], [6.1526, 5.9082, 11.471], [4.1089, 4.7613, 14.8785], [2.0248, -1.1407, 11.5265], [6.1526, 8.3502, 14.9035], [6.1526, -1.1852, 11.483], [4.1079, -2.3532, 14.8942], [8.2062, 2.3772, 11.4888], [6.1526, 1.2121, 14.8841], [4.106, -4.7313, 11.4855], [8.1962, 4.7613, 14.8785], [8.1991, -4.7313, 11.4855], [6.1526, -5.9276, 14.8867], [10.2804, -1.1408, 11.5265], [8.1973, -2.3532, 14.8943], [6.1525, -8.3526, 11.5715], [12.3051, -0.0083, 13.1756]]}}}}, "for reference, copper's vacancy on (111), calculated alike": {"migration barrier, eV": {"r²SCAN": 0.74, "PBEsol": 0.75, "RPBE": 0.63}, "activation energy, with its formation, eV": {"r²SCAN": 1.61, "PBEsol": 1.68, "RPBE": 1.35}}, "doubts": ["Some of these results are doubtful; see the notes after them."], "notes_on_the_results": {"doubts": ["We chose this cut among ideal ones. ", "In r²SCAN the Al adatom on (0001) forms for under 0.15 eV, so in equilibrium this face wouldn't stay as it was cut.", "In r²SCAN the Cu adatom on (0001) forms for under 0.15 eV, so in equilibrium this face wouldn't stay as it was cut."]}, "run_times": ["r²SCAN relaxation of the crystal, and its stresses in each functional, in the DFT code (5 atoms): 95 s on 16 vCPUs (AMD EPYC).", "r²SCAN relaxation of the clean face in the DFT code (10 atoms): 5 s on 16 vCPUs (AMD EPYC).", "r²SCAN relaxation, 12 runs (89 to 90 atoms): 9 to 14 s each on one H100.", "r²SCAN single point, with a search for lower electronic states, in the DFT code, 20 runs (89 to 90 atoms): 20 to 36 s each on one H100.", "PBEsol single point, with a search for lower electronic states, in the DFT code, 20 runs (89 to 90 atoms): 13 to 19 s each on one H100.", "RPBE single point, with a search for lower electronic states, in the DFT code, 20 runs (89 to 90 atoms): 14 to 28 s each on one H100.", "r²SCAN vibrations in the DFT code (90 atoms): 19 s on one H100.", "search for forms and paths on a learned potential, 3 runs (89 atoms): 654 to 1,012 s each on 16 vCPUs (Intel Xeon).", "r²SCAN single points on proposed structures in the DFT code, 6 runs (89 atoms): 9 to 14 s each on one H100.", "r²SCAN climbing-image elastic band in the DFT code, 12 runs (89 atoms): 17 to 47 s each on one H100.", "r²SCAN vibrations, for some of the atoms, in the DFT code, 14 runs (89 atoms): 71 to 93 s each on one H100."]}